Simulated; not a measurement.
{"formula": "Mg2SbN3", "space_group": "Cmc2_1", "property": "Seebeck coefficient against doping and temperature", "of": {"carriers": "electrons"}, "method": {"name": "Boltzmann equation at a constant relaxation time, on HSE06's bands with spin–orbit coupling, as our own script fitted them to its levels and r²SCAN's", "program": "The DFT code and BoltzTraP2 26.3.1"}, "notes": ["BoltzTraP2 interpolated the bands from 166 k-points that symmetry leaves distinct, and misses further points near the edges by about 1 meV.", "Each mass is that of one parabolic band with as many electrons and the same conductivity or Seebeck coefficient.", "The values without an axis are for grains of all orientations side by side.", "While one sign of carrier conducts, the coefficient depends on how the relaxation time changes with energy, and not on its length. The second set of values has scattering in proportion to the density of states, which in doped crystals missed measurements by more, nearly always falling short, and sometimes had the wrong sign.", "The highest power factor is sought among the dopings of 10¹⁷ to 10²¹ per cm³ that give the coefficient the carriers' own sign, and leave the Fermi level within 0.5 eV of the gap.", "Doping only moves the Fermi level in the static crystal's bands, which is crude at 10²¹ per cm³. Phonon drag and polarons are left out, and whether the crystal can be so doped or so heated isn't calculated.", "The remaining notes are on the crystal's structure and ground state.", "The gap in r²SCAN is typically 20 to 30% too narrow, by our tests."], "caution": "Some of these results are doubtful; see the notes after them.", "values": {"net_doping_per_cm3": [1e+18, 1e+19, 1e+20, 1e+21], "seebeck_coefficient_microvolt_per_K": {"300 K": [-313, -136, -37, null], "600 K": [-404, -214, -72, null], "900 K": [-459, -265, -104, null]}, "seebeck_coefficient_with_scattering_by_density_of_states_microvolt_per_K": {"300 K": [-264, -97, -18, null], "600 K": [-351, -165, -38, null], "900 K": [-403, -211, -59, null]}, "seebeck_coefficient_by_axis_microvolt_per_K": {"a": {"300 K": [-313, -135, -37, null], "600 K": [-404, -214, -72, null], "900 K": [-458, -265, -103, null]}, "b": {"300 K": [-314, -136, -37, null], "600 K": [-404, -214, -72, null], "900 K": [-459, -265, -104, null]}, "c": {"300 K": [-313, -136, -37, null], "600 K": [-404, -214, -72, null], "900 K": [-459, -265, -104, null]}}, "conductivity_over_relaxation_time_1e18_per_ohm_m_s": {"300 K": [0.11, 1.1, 9.3, null], "600 K": [0.11, 1.0, 9.1, null], "900 K": [0.1, 0.99, 8.9, null]}, "conductivity_over_relaxation_time_by_axis_1e18_per_ohm_m_s": {"a": {"300 K": [0.1, 0.98, 8.3, null], "600 K": [0.096, 0.94, 8.2, null], "900 K": [0.09, 0.89, 7.9, null]}, "b": {"300 K": [0.11, 1.1, 9.0, null], "600 K": [0.1, 1.0, 8.9, null], "900 K": [0.098, 0.96, 8.6, null]}, "c": {"300 K": [0.13, 1.2, 10, null], "600 K": [0.12, 1.2, 10, null], "900 K": [0.11, 1.1, 10, null]}}, "fermi_level_above_the_conduction_band_bottom_eV": {"300 K": [-0.03, 0.06, 0.29, null], "600 K": [-0.11, 0.03, 0.28, null], "900 K": [-0.22, -0.03, 0.26, null]}, "conductivity_mass_in_electron_masses": {"300 K": [0.25, 0.26, 0.3, null], "600 K": [0.27, 0.27, 0.31, null], "900 K": [0.28, 0.28, 0.32, null]}, "seebeck_mass_in_electron_masses": {"300 K": [0.24, 0.25, 0.26, null], "600 K": [0.25, 0.25, 0.27, null], "900 K": [0.25, 0.26, 0.27, null]}, "highest_power_factor_over_relaxation_time_1e10_W_per_m_K2_s": {"300 K": 2.0, "600 K": 5.5, "900 K": 9.9}, "doping_at_that_power_factor_per_cm3": {"300 K": 1e+19, "600 K": 3e+19, "900 K": 6e+19}, "seebeck_coefficient_at_that_power_factor_microvolt_per_K": {"300 K": -136, "600 K": -134, "900 K": -137}, "gap_of_these_bands_eV": 2.71}, "structure": {"cell": {"a": 10.257, "b": 5.897, "c": 5.357}, "sites": [["Mg", "8b", 0.1703, 0.1622, 0], ["Sb", "4a", 0, 0.3244, 0.4942], ["N", "4a", 0, 0.347, 0.8752], ["N", "8b", 0.1606, 0.1745, 0.3893]], "relaxed_in": "r²SCAN", "starting_structure": "a calculated one from the Materials Project"}, "ground_state": {"method": "r²SCAN", "program": "dft", "energy_above_hull_meV_per_atom": 0, "magnetic_order": "none"}, "notes_on_the_results": {"notes": ["The bands are r²SCAN's, corrected by a fit to HSE06's own levels at 40 k-points. Near the edges the fit misses a point that is left out of it by about 3 meV, on average.", "The bands have a gap of 2.71 eV, against a gap of 1.98 eV in r²SCAN with spin–orbit coupling.", "Within 0.3 eV of their bottom, the conduction bands have minima at Γ (one valley).", "A null Seebeck coefficient at one doping is where the Fermi level would lie over 0.5 eV beyond the gap, which wasn't calculated.", "The remaining notes are on the crystal's structure and ground state.", "An estimate puts this formula's other structure higher. It rests on a stored DFT result in the DFT code's r²SCAN+rVV10, shifted by a fit to the scale of the DFT code's r²SCAN. Only the shift depends on a structure that a learned potential relaxed."], "on_the_method": {"known_error": "In our only tests with gaps over 1 eV in r²SCAN, on three oxides and TiCoSb, whose gaps reach 2.2 eV, it fell short of all 14 measured coefficients, typically by a third."}}, "run_times": {"this_property": ["r²SCAN+SOC single point with band energies, 7 runs (12 atoms, 72 k-points): from 9 s (bands at 4 k-points) to 26 s (bands at 71 k-points) on 16 vCPUs (AMD EPYC), summing to 1.8 min.", "Gaussian-process model of a hybrid's correction to the bands, 3 runs: 2 s each on 4 vCPUs (AMD EPYC), summing to 6 s.", "HSE06+SOC single point with band energies, 2 runs (12 atoms, 3×3×3 k-mesh, light settings): 1.9 min (bands at 14 k-points) and 2.4 min (bands at 18 k-points) on 16 vCPUs (AMD EPYC).", "BoltzTraP2, band interpolation and Boltzmann transport (12 atoms, 16 bands, 166 irreducible k-points): 8 s on 4 vCPUs (AMD EPYC).", "BoltzTraP2, band interpolation and search for valleys (12 atoms, 16 bands, 166 irreducible k-points): 3 s on 4 vCPUs (AMD EPYC).", "Together these used 99 vCPU-minutes."]}}